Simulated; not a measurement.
{"formula": "K4TlPu3O12", "space_group": "I4/m", "property": "relaxed structure and formation energy", "method": {"name": "r²SCAN+U (U = 1 eV on Pu)", "program": "dft", "known_error": "On 18 oxides and halides of Np and Pu in our tests, each left out of the fit of its elements' energies, it missed measured formation enthalpies by 0.04 eV per atom on average, but, partly against estimated enthalpies, it put some halides 0.05 to 0.27 too low."}, "notes": ["A learned potential took the relaxation's first steps, and DFT finished it. No distortion of lower symmetry was looked for, except any that an order of spins or orbitals brings, so the crystal may be unstable against one.", "The values with spin–orbit coupling rest on a further run, with no atom moved and the spins started along c. All the others leave it out.", "The hull is built from a list of measured and predicted phases of these elements, in the same method. Most of those were relaxed by a learned potential and then loosely by DFT, which in a few left the potential's cell as it was.", "The energies of the metals with a U, and of O₂, F₂ and Cl₂, each have a shift that is fitted to measured formation enthalpies.", "The density takes Pu's mass number as 244.", "A label such as Pu1 counts that element's sites, in the structure's order.", "The formation energy is relative to bcc K, hcp Tl, Pu's fitted energy and O₂'s fitted energy.", "Our list of phases has no other structure of this formula, so none was compared.", "The moments on plutonium are the spins alone, without the orbital moment, which opposes the spin and is usually as large or larger. The real moments on plutonium, and their order, may be quite different, or they may vanish.", "Plutonium has no stable isotope, so this crystal is radioactive.", "The formation energy isn't corrected for spin–orbit coupling.", "In our tests on NpO₂ and PuO₂, the gap in r²SCAN+U was 0.9 to 1.4 eV too narrow (against the measured gaps in McCleskey et al., J. Appl. Phys. 113, 013515, 2013).", "With spin–orbit coupling a gap in r²SCAN+U is usually too narrow, so it needn't be nearer the real one than the gap without.", "r²SCAN+U can choose the wrong magnetic order, or give one to a crystal that really has none.", "With a U, an order of the f orbitals can distort a crystal far more than it really does."], "caution": "Some of these results are doubtful; see the notes after them.", "values": {"formation_energy_eV_per_atom": -2.322, "energy_above_hull_meV_per_atom": 62, "band_gap_eV": 1.01, "gap_is_direct": false, "least_direct_gap_eV": 1.08, "density_g_per_cm3": 6.52, "volume_Å3_per_atom": 16.37, "magnetic_order": "ferromagnetic", "kind_of_order_is_decided_in_this_method": true, "net_moment_μB_per_formula_unit": 5.0, "band_gap_with_spin_orbit_eV": 0.84, "dimensions_of_bonding": 3, "is_polar": false, "nearest_neighbours_Å": {"Pu–O": 1.83, "Tl–O": 2.53, "K–O": 2.85}, "neighbours": {"K": "12 O at 2.85 to 3.36 Å [distorted KO₁₂ cuboctahedron]", "Tl": "6 O (2 at 2.53 and 4 at 2.55 Å) [TlO₆ octahedron]", "Pu1": "6 O (2 at 1.85 and 4 at 2.11 Å, the nearest two 180° apart) [PuO₆ octahedron, uneven bonds]", "Pu2": "6 O (2 at 1.83, 2 at 2.19 and 2 at 2.27 Å, the nearest two 180° apart) [PuO₆ octahedron, uneven bonds]", "O1": "2 Pu at 2.19 Å (180° apart) and 4 K at 3.05 Å", "O2": "1 Pu at 1.85 Å, 1 Tl at 2.53 Å and 4 K at 3.07 Å", "O3": "1 Pu at 1.83 Å, 1 Tl at 2.55 Å and 4 K (2 at 2.86 and 2 at 3.36 Å)", "O4": "2 Pu at 2.11 and 2.27 Å (162° apart) and 4 K (2 at 2.85 and 2 at 3.33 Å)"}, "shortest_distances_of_other_pairs_Å": {"K–Tl": 3.76, "K–Pu": 3.76}, "lowest_mixture_of_other_formulas": [{"formula": "K2PuO4", "space_group": "I4/mmm", "share_of_atoms": 0.525, "formation_energy_eV_per_atom": -2.456, "structure_is_from": "the Materials Project"}, {"formula": "K2Pu2O7", "space_group": "P-1", "share_of_atoms": 0.275, "formation_energy_eV_per_atom": -2.598, "structure_is_by_analogy": true}, {"formula": "Tl2O3", "space_group": "Ia-3", "share_of_atoms": 0.125, "formation_energy_eV_per_atom": -0.872, "structure_is_from": "the Materials Project"}, {"formula": "PuO2", "space_group": "Fm-3m", "share_of_atoms": 0.075, "formation_energy_eV_per_atom": -3.613, "structure_is_from": "the Materials Project"}], "energy_above_that_mixture_meV_per_atom": 62}, "structure": {"cell": {"a": 8.638, "c": 8.774}, "sites": [["K", "8f", 0.25, 0.25, 0.25], ["Tl", "2a", 0, 0, 0], ["Pu", "2b", 0, 0, 0.5], ["Pu", "4c", 0, 0.5, 0], ["O", "4d", 0, 0.5, 0.25], ["O", "4e", 0, 0, 0.2887], ["O", "8h", 0.0418, 0.2927, 0], ["O", "8h", 0.2593, 0.5402, 0]], "relaxed_in": "r²SCAN+U (U = 1 eV on Pu)", "before_relaxation": {"source": "a calculated one from the Alexandria database", "space_group": "Im-3m", "cell": {"a": 8.794}, "sites": [["K", "8c", 0.25, 0.25, 0.25], ["Tl", "2a", 0, 0, 0], ["Pu", "6b", 0, 0.5, 0.5], ["O", "12d", 0.25, 0, 0.5], ["O", "12e", 0.2881, 0, 0]]}}, "notes_on_the_results": {"notes": ["The crystal's relaxation began in space group Im-3m with 20 atoms in the primitive cell, and didn't keep that symmetry.", "Through its 6 O, Tl shares corners with 6 Pu. Through its 6 O, each Pu shares corners with 2 Tl and 4 Pu (Pu–O–Pu 162 to 180°). That count leaves out K.", "Occupations of the f shells' natural orbitals, out of 1 for each spin, with U = 1 eV on Pu: Pu1, majority 0.99, 0.63, 0.45 × 2, 0.25 × 2, 0.20 and minority 0.53, 0.28 × 2, 0.21 × 2, 0.17, 0.00; Pu2, majority 0.99, 0.97, 0.64, 0.31, 0.29, 0.23, 0.16 and minority 0.51, 0.23, 0.22, 0.14 × 2, 0.07, 0.00. These 5f orbitals are found without spin–orbit coupling, which would mix them, so the real states are combinations of them.", "The electrons with a U may settle in several states, and this is the lowest that a search found in this cell. The orbitals with a U have less symmetry than the starting structure, and the atoms were free to follow.", "The band gap is indirect, from the zone-boundary point k = (0, 0, 1) to Γ. Both edges of the gap belong to the majority spin. The least direct gap within one spin lies at the zone-boundary point k = (0, 0, 1). Here k is in the reciprocal axes of the conventional cell.", "Spin–orbit coupling changes the gap by at most a third, and on average narrows the direct gaps by under a third of the least one, so the bands are taken not to be inverted by it."]}, "run_times": {"relaxation_and_ground_state": ["The learned potential PET-OMat, first guess at the structure, which DFT may not use (20 atoms): 11 s on 4 vCPUs (AMD EPYC).", "r²SCAN+U single point, 5 runs (20 atoms, 3×3×3 k-mesh): from 26 s to 3.4 min (both of those: spin-polarised) on 4 vCPUs (Intel Xeon), summing to 7.0 min.", "r²SCAN+U single point, 13 runs (spin-polarised): from 9 s (20 atoms, 3×3×3 k-mesh, light settings) to 96 s (80 atoms, 12 k-points, light settings) on 16 vCPUs, summing to 6.8 min.", "r²SCAN+U search for the lowest filling of the orbitals, 3 runs (20 atoms, spin-polarised, light settings): from 35 s (8 k-points) to 15 min (2×2×2 k-mesh) on 4 vCPUs (Intel Xeon), summing to 23 min.", "r²SCAN+U relaxation, 5 runs (spin-polarised): from 1.8 min (20 atoms, 5×5×5 k-mesh, 4 steps) to 24 min (40 atoms, 75 k-points, 5 steps) on 16 vCPUs, summing to 52 min.", "r²SCAN+U relaxation (80 atoms, 36 k-points, spin-polarised, 3 steps): 8.5 min on 32 vCPUs (Intel Xeon).", "r²SCAN+U single point with band energies, 3 runs (20 atoms, spin-polarised): from 34 s (5×5×5 k-mesh, bands at 14 k-points) to 2.9 min (5×5×5 k-mesh, bands at 125 k-points) on 16 vCPUs, summing to 4.1 min.", "r²SCAN+U+SOC single point with band energies, 2 runs (20 atoms, 3×3×3 k-mesh): 3.0 min (bands at 14 k-points) and 22 min (with a search for the band edges over many further k-points) on 16 vCPUs (Intel Xeon).", "Together these used 30 vCPU-hours."]}}